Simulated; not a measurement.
{"formula": "Y4O", "space_group": "Pm-3m", "property": "optical response and colour of a metal", "method": {"name": "r²SCAN", "program": "dft", "known_error": "In our tests on 21 metals, its reflectance near 633 nm missed the measured one by 4 percentage points in the median, but by 19 to 28 in copper, TiN and AuAl₂, and in an earlier test by 38 in VN."}, "notes": ["The spectrum is that of independent particles, without local fields or spin–orbit coupling. The free electrons' damping isn't calculated, but taken as 0.1 eV. The transitions between bands are smeared by 0.1 eV, and their lifetimes, which would smooth peaks and dips, are left out.", "A reflectance is a flat surface's at normal incidence, and the colour is that of its mirror reflection in daylight. They and ε are means over polarisations. The film is free-standing and has that mean ε, and the sunlight is AM1.5G. The sphere is far smaller than the wavelength, and a value for a range is a mean over photon energy.", "These are the figures of the magnetic order that is given, and can change much with that order. The plasma energy and colour can be far off if the moments are false. Its magnetic order, with its orbitals, has less symmetry than the structure, and so adds to any difference between polarisations. Domains, or warmth, would average that part out.", "The lowest plasmon is taken as the first energy at which ε₁ rises through zero with an ε₂ under 2, or under 5 if that zero is sharp. The strongest peak of energy loss can lie far higher. Over 8 eV ε₁ often grazes zero, so the plasmon can be many eV wide, and another zero could have counted. Its energy hasn't been tested against measurement.", "The remaining notes are on the crystal's structure and ground state.", "r²SCAN can give a metal moments that are too large, or that the real one lacks, and can choose the wrong order."], "caution": "The crystal's structure or ground state is in some doubt; see the notes after the results.", "structure": {"cell": {"a": 5.001}, "sites": [["Y", "1a", 0, 0, 0], ["Y", "3c", 0, 0.5, 0.5], ["O", "1b", 0.5, 0.5, 0.5]], "relaxed_in": "r²SCAN", "starting_structure": "a calculated one from the Alexandria database"}, "values": {"unscreened_plasma_energy_of_free_electrons_eV": 2.24, "lowest_plasmon_eV": 11.89, "interband_onset_eV": null, "reflectance_percent": {"450 nm": 48, "550 nm": 49, "633 nm": 50, "650 nm": 50}, "permittivity_at_633_nm": {"ε1": -0.66, "ε2": 14}, "interband_ε2": {"0.5 eV": 43, "0.75 eV": 35, "1 eV": 31, "1.25 eV": 26, "1.5 eV": 17, "2 eV": 14, "3 eV": 8.5, "5 eV": 3.7}, "plasmonic_quality_−ε1/ε2_at_633_nm": 0.05, "colour_CIELAB": {"L*": 75, "a*": 0, "b*": 1, "C*": 1}, "sunlight_absorbed_by_an_opaque_piece_percent": 46, "daylight_through_a_10_nm_film_percent": 33, "width_of_hyperbolic_range_eV": null, "absorption_of_a_small_sphere_in_water_um2_per_um3": {"400 to 700 nm": 24, "700 to 1350 nm": 6.9}, "mean_interband_ε2_from_800_to_2500_nm": 30}, "ground_state": {"method": "r²SCAN", "program": "dft", "energy_above_hull_meV_per_atom": 146, "magnetic_order": "antiferromagnetic"}, "notes_on_the_results": {"notes": ["The free electrons' plasma energy is 2.24 eV (2.4 along c, 2.2 along b and 2.2 along a). The mean ε₁ first rises through zero at 0.40 eV, but with an ε₂ of 52 that is too damped to count as a plasmon. The lowest zero that is sharp, or has little loss, is the plasmon at 11.89 eV.", "Up to 8 eV, the mean ε₂ of the transitions between bands has a local peak of 4.8 at 5.5 eV. It is already over 1 at 0.3 eV, the lowest energy that is looked at, so no onset is given. A clear window, in which it stays under 1 just above the plasmon, is looked for only where the plasmon lies under 5 eV.", "At 633 nm, by axis, ε is −2.4 + 13i along a, −2.4 + 13i along b and 2.9 + 16i along c. Depending on the polarisation, the reflectance runs from 48 to 51%, a contrast of 3 points.", "Between 0.5 and 5 eV, a small sphere of it in water absorbs with its most prominent peak at 4.56 eV, where its cross-section for each volume is 81 μm² per μm³ and ε is −1.0 + 4.4i for the polarisation that absorbs most. The sphere's plasmon needs ε₁ near −3.5 and a small ε₂.", "From 1.49 eV to 2.11 eV, ε₁ is negative for one polarisation and positive for another, and that is the widest of several such stretches. But to count as hyperbolic it has to be larger in size than ε₂ in both, and no such range is 0.05 eV wide. Within that stretch it comes nearest at 1.78 eV, where ε is −3.3 + 14i along a and 3.3 + 14i along c.", "The order of its spins splits polarisations that the structure makes alike, so its contrast between polarisations and any hyperbolic range may owe something to that order, and aren't given as values.", "The remaining notes are on the crystal's structure and ground state.", "In its magnetic order, a distortion strains the crystal by up to 2.6%, which is averaged out in the structure that is given."]}, "run_times": {"this_property": ["r²SCAN single point with independent-particle optics (10 atoms, 384 k-points, 192-point k-mesh for the optics, 162 bands, k·p interpolation between the k-points, spin-polarised): 59 s on 16 vCPUs (AMD EPYC)."]}}